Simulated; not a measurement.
{"formula": "Ca(OH)2", "space_group": "P-3m1", "property": "relaxed structure and ground state", "method": {"name": "PBE", "program": "VASP 6.6.1", "in_general": "The crystal is relaxed with density functional theory in VASP, a plane-wave PAW code, using PBE, a GGA functional, with spin. DFT starts from a learned potential's guess (PET-MAD or PET-OMat) where that lies near the starting structure, and from the starting structure too where the guess goes far. A few collinear magnetic orders are tried wherever a moment survives, and the relaxation keeps the starting symmetry unless such an order lowers it. All this is at 0 K, for perfectly ordered crystals, without zero-point energy, spin–orbit coupling, a Hubbard U or long-range dispersion forces. VASP gives the energies, forces and stresses, and our own optimiser moves the atoms and the cell, with the stress corrected for the finite cutoff."}, "structure": {"cell": {"a": 3.62, "c": 5.002}, "sites": [["Ca", "1a", 0, 0, 0], ["O", "2d", "1/3", "2/3", 0.2286], ["H", "2d", "1/3", "2/3", 0.4226]], "relaxed_in": "PBE", "starting_structure": "a measured one from the Crystallography Open Database", "before_relaxation": {"space_group": "P-3m1", "cell": {"a": 3.589, "c": 4.911}, "sites": [["Ca", "1a", 0, 0, 0], ["O", "2d", "1/3", "2/3", 0.2341], ["H", "2d", "1/3", "2/3", 0.4285]]}}, "values": {"volume_Å3_per_atom": 11.36, "density_g_per_cm3": 2.17, "formation_energy_eV_per_atom": -1.887, "band_gap_eV": 4.1, "least_direct_gap_eV": 4.1, "magnetic_order": "none"}, "measured": ["Measured at an unlisted temperature: a = 3.589 Å and c = 4.911 Å (Acta Crystallographica B 49, 812, 1993; COD 1001769). The relaxed volume is 3.6% larger. In the measured cell, the relaxed fractional coordinates put every atom within 0.03 Å of its measured place."], "notes_on_the_results": {"notes": ["Relaxed Ca(OH)₂: space group P-3m1, 5 atoms in the primitive cell, 11.36 Å³ per atom, 2.17 g/cm³", "Neighbours: Ca has 6 O at 2.38 Å [CaO₆ octahedron, angles 81 to 99°]. O has 1 H at 0.97 Å and 3 Ca at 2.38 Å. H has 1 O at 0.97 Å, and faces 3 O at 2.72 Å (O–H···O 130°, beyond van der Waals contact). The shortest Ca–Ca distance is 3.62 Å.", "The strongest bonds, judged by their lengths, form layers, and the shortest contact between those is H–H at 2.23 Å. Between atoms other than H it is O–O at 3.43 Å.", "Formation energy: −1.887 eV per atom, from fcc Ca (space group Fm-3m), O₂ molecules and H₂ molecules.", "Magnetism: no moments survive from a start with parallel spins.", "Band gap (PBE): 4.10 eV, direct, at Γ."]}, "run_times": {"this_calculation": ["VASP, PBE single point (5 atoms, 100 k-points, spin-polarised, light settings): 9 s on 16 vCPUs (Intel Xeon).", "The learned potential PET-OMat, finite-difference Hessian to precondition DFT's relaxation, 2 runs (5 atoms): 7 to 9 s each on 4 vCPUs.", "VASP, PBE relaxation, 2 runs (5 atoms): 25 s (384 k-points, 3 steps) and 29 s (100 k-points, 4 steps) on 16 vCPUs (AMD EPYC).", "VASP, PBE single point with band energies (5 atoms, 240 k-points, bands at 120 k-points): 20 s on 16 vCPUs (AMD EPYC).", "Together these used 23 vCPU-minutes."]}}